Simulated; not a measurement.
{"material": "amorphous Hf₆₇Sc₃₃ oxide", "family": "amorphous high-κ oxides", "design": {"base": "Hf", "second": "Sc", "second_percent": 33, "third": null, "third_percent": 0, "fourth": null, "fourth_percent": 0, "nitrogen": 0}, "nominal_atomic_percent": {"Hf": 23.63, "O": 64.73, "Sc": 11.64}, "method": "One cell of this glass, which learned potentials quenched from the melt and DFT then relaxed. One cell's values scatter about the glass's. Springs kept the hot anions from pairing. So fast a quench leaves more disorder than a real glass has, and the composition may really crystallise or unmix. VASP then calculated the cells in r²SCAN+rVV10 at one k-point, without spin. A cell counts as relaxed if no force is over 0.15 eV/Å. A learned potential proposes how the ions follow a strain or a field, and directions in which it slides are pinned. That can leave one cell's modulus a fifth too high. The moduli are Voigt's averages, an upper bound. Neighbours are counted within 1.32 times the cation's usual distance to its three nearest anions, and their means are over the cations. The mean bond length averages each kind of bond's median. The formation energy is from the elements' crystals and molecules, whose runs had their own cutoff and k-meshes, with no correction. The electrons' responses are plain r²SCAN's. The spectrum is of independent electrons on a finer mesh, with the empty bands raised by HSE06's shift. Tauc's line is fitted where α is 30,000 to 200,000 per cm, and no gap is given where it ends well below the cells' lowest transitions. The index is at 633 nm, from ε∞ in a finite field, with that spectrum's dispersion.", "check_against_measurements": {"summary": "Against measurements on dense films and bulk glasses of oxides and oxynitrides, this method's mean error, and its root-mean-square error in a change, were: density 1% low and 5% (45 cases); Young's modulus 18% low and 21% (29 cases); index 1% high and 3% (34 cases); dielectric constant κ 3% low and 37% (76 cases); Tauc gap 13% low and 23% (31 cases, and 1 with no value). Over amorphous materials of all sorts, they were 1% high and 2% for 50 bond lengths, and 1% high and 13% for 53 coordination numbers. No formation energy or thermal conductivity was compared.", "properties": {"density": {"bar": "met", "least_change_taken_as_resolved": "12%"}, "Young's modulus": {"bar": "missed, with an error in a change of 21% (23% among films), against a bar of 11% and 64% for predicting no change", "least_change_taken_as_resolved": "26%"}, "refractive index": {"bar": "missed, with an error in a change of 4.1% among films, against a bar of 3.5% and 19% for predicting no change", "least_change_taken_as_resolved": "7%"}, "dielectric constant κ": {"bar": "missed, with an error in a change of 37% (45% among films), against a bar of 15% and 90% for predicting no change", "least_change_taken_as_resolved": "57%"}, "Tauc gap": {"bar": "missed, with an error in a change of 23%, against a bar of 9% and 39% for predicting no change", "least_change_taken_as_resolved": "26%"}, "mean bond length": {"bar": "missed, with an error in a change of 2.7% among films, against a bar of 2% and 22% for predicting no change", "least_change_taken_as_resolved": "4%"}, "mean coordination number": {"bar": "missed, with an error in a change of 13% (15% among films), against a bar of 10% and 69% for predicting no change", "least_change_taken_as_resolved": "17%"}}}, "atoms_in_the_cell": {"Hf": 24, "O": 66, "Sc": 12}, "density_g_per_cm3": 7.86, "youngs_modulus_gpa": 132.932, "mean_coordination": 6.306, "mean_bond_length_angstrom": 2.112, "formation_energy_ev_per_atom": -3.75, "static_dielectric_constant": 22.111, "refractive_index": 2.101, "tauc_gap_ev": 5.448, "bulk_modulus_gpa": 128.182, "shear_modulus_gpa": 50.081, "electronic_dielectric_constant": 4.281, "hse06_gap_between_levels_at_gamma_ev": 5.393, "failures": [], "structure_from_the_learned_potential": {"cubic_cell_side_angstrom": 10.789, "positions_angstrom": {"Hf": [[7.342, 0.806, 9.54], [0.843, 6.961, 0.307], [10.182, 4.156, 1.727], [3.907, 0.082, 7.409], [7.626, 6.71, 1.587], [5.922, 6.395, 7.859], [8.017, 4.975, 4.742], [3.652, 5.961, 9.837], [10.234, 7.222, 3.192], [5.817, 7.68, 3.97], [5.561, 8.822, 0.164], [1.281, 10.472, 5.195], [3.331, 7.198, 5.849], [1.733, 8.248, 8.257], [6.876, 4.028, 10.385], [6.896, 9.763, 6.917], [8.603, 9.77, 4.223], [8.798, 4.679, 7.772], [2.079, 4.818, 4.116], [7.52, 1.616, 2.889], [2.843, 8.733, 2.226], [10.456, 0.84, 1.768], [8.743, 7.843, 9.244], [1.812, 0.53, 9.958]], "O": [[2.917, 9.199, 6.444], [2.771, 1.005, 5.716], [7.107, 5.179, 6.584], [3.18, 1.716, 0.037], [5.359, 0.125, 5.888], [0.089, 0.997, 9.027], [8.491, 9.842, 8.925], [3.464, 4.687, 2.724], [5.854, 2.195, 10.049], [10.573, 8.948, 4.396], [3.716, 6.939, 7.876], [5.338, 4.743, 9.028], [5.779, 0.523, 2.933], [3.556, 4.245, 0.013], [1.349, 3.674, 5.764], [2.933, 7.303, 0.543], [9.396, 2.535, 2.778], [8.804, 1.252, 0.04], [0.5, 9.438, 7.117], [5.841, 7.939, 1.942], [9.238, 6.631, 5.021], [9.049, 5.358, 2.918], [5.347, 7.235, 5.955], [4.653, 2.722, 4.839], [7.563, 8.026, 0.06], [3.414, 5.2, 5.587], [3.77, 2.132, 2.475], [10.735, 1.002, 6.044], [7.882, 0.829, 4.752], [1.678, 6.325, 9.27], [5.551, 10.194, 8.458], [0.068, 8.24, 9.605], [8.321, 8.073, 3.018], [6.354, 2.775, 1.639], [0.451, 0.793, 3.614], [7.641, 0.847, 7.403], [1.049, 10.548, 0.862], [10.596, 4.054, 8.48], [8.878, 4.041, 0.268], [1.353, 6.948, 6.661], [7.037, 3.223, 4.209], [6.476, 5.851, 3.629], [2.759, 9.769, 9.072], [7.687, 5.75, 9.188], [2.666, 10.128, 3.649], [0.909, 3.514, 3.153], [2.768, 1.473, 8.316], [9.702, 6.754, 1.03], [7.188, 7.941, 7.842], [8.876, 9.441, 6.292], [4.936, 2.197, 7.395], [8.756, 10.745, 2.43], [0.453, 2.489, 0.685], [5.234, 7.277, 9.743], [3.786, 7.712, 3.813], [0.927, 8.118, 2.002], [4.011, 9.861, 1.055], [6.411, 10.614, 0.225], [6.388, 5.337, 0.966], [2.918, 4.172, 8.112], [1.038, 5.099, 1.04], [9.671, 6.594, 7.794], [6.822, 9.098, 4.895], [1.093, 6.461, 4.063], [9.29, 3.825, 5.846], [8.094, 3.037, 8.806]], "Sc": [[2.464, 3.319, 1.374], [5.206, 3.765, 3.083], [9.942, 2.634, 9.821], [3.308, 3.007, 6.392], [9.822, 0.065, 7.549], [10.211, 7.782, 6.246], [6.385, 1.945, 5.953], [4.053, 2.886, 9.242], [4.971, 1.151, 1.071], [1.275, 5.001, 7.561], [4.108, 0.847, 4.036], [10.628, 2.544, 4.768]]}}, "structure_relaxed_by_dft": {"cubic_cell_side_angstrom": 10.75, "positions_angstrom": {"Hf": [[7.339, 0.808, 9.492], [0.808, 6.902, 0.296], [10.138, 4.149, 1.716], [3.902, 0.096, 7.389], [7.576, 6.687, 1.607], [5.848, 6.389, 7.802], [7.942, 4.986, 4.747], [3.631, 5.949, 9.805], [10.197, 7.159, 3.204], [5.699, 7.718, 3.918], [5.561, 8.817, 0.117], [1.291, 10.436, 5.217], [3.253, 7.209, 5.761], [1.754, 8.201, 8.251], [6.832, 4.003, 10.369], [6.867, 9.704, 6.869], [8.607, 9.729, 4.205], [8.736, 4.626, 7.763], [2.075, 4.79, 4.102], [7.51, 1.596, 2.843], [2.66, 8.943, 2.08], [10.436, 0.806, 1.766], [8.697, 7.779, 9.208], [1.849, 0.52, 9.952]], "O": [[2.883, 9.194, 6.404], [2.775, 1.034, 5.725], [7.026, 5.123, 6.583], [3.178, 1.742, 0.053], [5.347, 0.121, 5.86], [0.103, 0.914, 9.061], [8.445, 9.787, 8.891], [3.463, 4.695, 2.714], [5.819, 2.17, 10.001], [10.573, 8.901, 4.412], [3.661, 6.957, 7.846], [5.307, 4.728, 8.981], [5.771, 0.521, 2.928], [3.59, 4.241, 0.037], [1.34, 3.646, 5.74], [2.867, 7.371, 0.484], [9.391, 2.488, 2.717], [8.807, 1.208, 0.058], [0.501, 9.396, 7.109], [5.84, 7.951, 1.91], [9.163, 6.624, 5.027], [9.022, 5.307, 2.949], [5.275, 7.249, 5.917], [4.673, 2.752, 4.829], [7.539, 7.981, 0.056], [3.393, 5.198, 5.582], [3.796, 2.156, 2.469], [10.712, 1.003, 6.061], [7.884, 0.845, 4.721], [1.649, 6.266, 9.234], [5.539, 10.116, 8.447], [0.052, 8.202, 9.576], [8.359, 8.06, 2.975], [6.362, 2.761, 1.588], [0.41, 0.769, 3.629], [7.61, 0.83, 7.357], [1.247, 10.437, 1.015], [10.541, 3.989, 8.447], [8.834, 3.974, 0.269], [1.334, 6.93, 6.654], [7.036, 3.231, 4.139], [6.451, 5.905, 3.609], [2.773, 9.734, 9.039], [7.659, 5.703, 9.182], [2.652, 10.182, 3.636], [0.902, 3.49, 3.133], [2.747, 1.462, 8.327], [9.644, 6.607, 1.012], [7.179, 7.875, 7.778], [8.845, 9.4, 6.272], [4.911, 2.155, 7.371], [8.739, 10.681, 2.405], [0.49, 2.423, 0.675], [5.222, 7.24, 9.693], [3.683, 7.797, 3.761], [0.841, 8.049, 1.988], [4.018, 9.896, 0.965], [6.434, 10.593, 0.241], [6.329, 5.295, 1.012], [2.899, 4.165, 8.089], [1.06, 5.037, 1.01], [9.643, 6.516, 7.77], [6.813, 9.064, 4.84], [1.105, 6.443, 4.116], [9.226, 3.81, 5.831], [8.051, 2.968, 8.798]], "Sc": [[2.465, 3.311, 1.369], [5.225, 3.799, 3.018], [9.932, 2.596, 9.8], [3.313, 3.023, 6.359], [9.802, 0.037, 7.542], [10.182, 7.741, 6.24], [6.399, 1.947, 5.925], [4.038, 2.888, 9.212], [4.962, 1.145, 1.046], [1.241, 4.979, 7.535], [4.116, 0.881, 4.039], [10.563, 2.524, 4.761]]}}, "run_times": ["melt and quench on the learned potential PET-MAD-S 1.6 (with VASP's single points, to correct its pressure), 6 runs (102 atoms): 8,802 to 13,677 s each on 4 vCPUs (AMD EPYC).", "r²SCAN+rVV10 relaxation in VASP, 6 runs (102 atoms): 523 to 1,568 s each on 16 vCPUs (AMD EPYC).", "r²SCAN response to a field in VASP, 4 runs (102 atoms): 1,447 to 3,834 s each on 16 vCPUs (AMD EPYC, Intel Xeon).", "r²SCAN+rVV10 force constants in VASP, 4 runs (102 atoms): 661 to 1,668 s each on 16 vCPUs (AMD EPYC, Intel Xeon).", "r²SCAN+rVV10 elastic constants in VASP, 6 runs (102 atoms): 1,134 to 1,996 s each on 16 vCPUs (AMD EPYC, Intel Xeon).", "HSE06 levels in VASP, 4 runs (102 atoms): 347 to 518 s each on 16 vCPUs (AMD EPYC).", "r²SCAN optical spectrum in VASP, 4 runs (102 atoms): 927 to 1,061 s each on 16 vCPUs (AMD EPYC)."]}